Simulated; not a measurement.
{"formula": "Li2CrV(P2O7)2", "space_group": "P1", "property": "refractive index and optical absorption", "method": {"name": "r²SCAN+U by independent particles, moved to HSE06's gap, without excitons, local fields, phonons or spin–orbit coupling", "program": "dft", "known_error": "We have no test on magnets, and in our tests on 54 other crystals with direct gaps over 1.2 eV, it missed the refractive index measured below the gap by 3% on average."}, "notes": ["In a magnet one shift for all transitions is crude, and those within an ion's own shell, which colour many such crystals, are missing.", "The onsets share the error of HSE06's gap. In our tests on 44 magnetic insulators of 3d metals, HSE06 missed the measured gap, mostly an edge of absorption, by 0.7 eV on average, and was usually too wide.", "Coordinates of k are in the reciprocal axes of the conventional cell.", "The remaining notes are on the crystal's structure and ground state.", "In our tests on oxides, the gap in r²SCAN with a U missed measured ones by 0.5 eV on average, and was about as often too wide as too narrow.", "r²SCAN+U can choose the wrong magnetic order, or give one to a crystal that really has none."], "caution": "Some of these results are doubtful; see the notes after them.", "structure": {"cell": {"a": 4.804, "b": 6.964, "c": 8.084, "alpha": 89.68, "beta": 89.73, "gamma": 71.1}, "sites": [["Li", "1a", 0, 0, 0], ["Li", "1a", 0.352, 0.6554, 0.4992], ["Cr", "1a", 0.3936, 0.6004, 0.1377], ["V", "1a", 0.9631, 0.0567, 0.6376], ["P", "1a", 0.3935, 0.2421, 0.4181], ["P", "1a", 0.5813, 0.8024, 0.8185], ["P", "1a", 0.7767, 0.8483, 0.316], ["P", "1a", 0.9733, 0.4123, 0.9262], ["O", "1a", 0.047, 0.2098, 0.839], ["O", "1a", 0.1292, 0.1782, 0.4589], ["O", "1a", 0.2445, 0.4692, 0.9624], ["O", "1a", 0.3119, 0.4453, 0.3298], ["O", "1a", 0.3645, 0.8453, 0.6756], ["O", "1a", 0.4262, 0.8157, 0.9848], ["O", "1a", 0.5662, 0.726, 0.3168], ["O", "1a", 0.5776, 0.2439, 0.5709], ["O", "1a", 0.5883, 0.0823, 0.2859], ["O", "1a", 0.7848, 0.4189, 0.079], ["O", "1a", 0.7812, 0.5729, 0.7908], ["O", "1a", 0.781, 0.9332, 0.8172], ["O", "1a", 0.9297, 0.8338, 0.4817], ["O", "1a", 0.9904, 0.8036, 0.1711]], "relaxed_in": "r²SCAN+U (U = 1 eV on Cr and 1 eV on V)", "starting_structure": "a calculated one from the Alexandria database"}, "values": {"refractive_index_at_long_wavelengths": 1.66, "electronic_permittivity": 2.76, "refractive_index_at_589_nm": 1.68, "refractive_index_at_589_nm_by_polarisation": {"at 32° from b": 1.66, "at 26° from c": 1.68, "at 17° from a": 1.7}, "birefringence_at_long_wavelengths": 0.037, "birefringence_at_589_nm": 0.042, "abbe_number": 47, "onset_of_direct_absorption_at_1_per_μm_eV": 3.47, "onset_above_band_gap_eV": 0.05, "onset_of_direct_absorption_at_10_per_μm_eV": 6.37, "direct_absorption_at_589_nm_per_μm": 0, "efficiency_of_an_ideal_solar_cell_0.5_μm_thick_by_direct_absorption_percent": 0.6}, "ground_state": {"method": "r²SCAN+U", "program": "dft", "energy_above_hull_meV_per_atom": 0, "magnetic_order": "ferromagnetic", "kind_of_order_is_decided_in_this_method": false}, "notes_on_the_results": {"notes": ["Every transition is moved up by 1.64 eV, which makes the least direct gap 3.44 eV, as in HSE06. The band gap in HSE06 is 3.42 eV, and without phonons nothing is absorbed between the two.", "The transition across r²SCAN+U's least direct gap, at the zone-boundary point k = (0.5, 0.5, 0.5), is forbidden or nearly so: its Kane energy 2|p|²/m is under 0.01 eV. No transition at that point up to 3.0 eV higher has a mean Kane energy of 1 eV.", "Some polarisation reaches 1 per μm at 3.44 eV, but from 3.61 to 4.31 eV none does, and only at 4.37 eV do they all. The first polarisation lies at 7° from a and the last at 52° from a, 45° apart. In between, the strongest absorption falls back to 0.00 per μm, at 3.94 eV.", "Up to 10 eV, the mean ε₂, smoothed by 0.1 eV, has peaks of 0.29 at 4.6 eV, 1.6 at 7.7 eV and 1.8 at 8.7 eV.", "A weaker band lies below the main absorption, and the onset at 1 per μm may be either's.", "The remaining notes are on the crystal's structure and ground state.", "The magnetic order is undecided, since the lowest states are too close to rank with confidence.", "The gap depends on the order: in r²SCAN+U and on the same k-points, another state, with opposed spins and no net moment, has a gap that is 0.11 eV wider."]}, "run_times": {"this_property": ["HSE06 single point with band energies (22 atoms, 36 k-points, bands at 8 k-points, spin-polarised): 1.7 min on 16 vCPUs (AMD EPYC).", "r²SCAN+U single point with independent-particle optics (22 atoms, 192 k-points, 140 bands, k·p interpolation between the k-points, spin-polarised): 3.7 min on 16 vCPUs (AMD EPYC).", "r²SCAN+U single point with independent-particle optics (22 atoms, 192 k-points, 1 k-point for the optics, 41 empty bands, spin-polarised): 2.5 min on 16 vCPUs (AMD EPYC).", "Together these used 2.1 vCPU-hours."]}}